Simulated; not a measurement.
{"formula": "AgInCr4Se8", "space_group": "F-43m", "property": "lattice thermal conductivity", "of": {"temperature_K": 300}, "method": {"name": "the phonons' Boltzmann equation with three-phonon, four-phonon and isotope scattering but none by spins, and wave-like tunnelling between branches, on forces from r²SCAN", "program": "The DFT code, phono3py 4.13 and FourPhonon 1.3, with our own scripts for the force constants", "known_error": "In our test of r²SCAN near 300 K on 44 crystals that are bonded in three dimensions, it lay typically 13% above single crystals' measured values and 50% above polycrystals', and one in ten was off by a factor of 2. None of those was a metal or a magnet, or held hydrogen."}, "notes": ["The crystal is taken as perfectly ordered, and any mixing of its elements on one kind of site, as in a solid solution, would usually lower the conductivity, and greatly if their masses differ widely.", "The conductivity is a mean over directions, for the perfect lattice as it is at 0 K, whether or not that survives to this temperature.", "The forces are those of the ferromagnetic state that was calculated, at 0 K. Heat that the spins carry is left out, and so is their scattering of phonons. That scattering would lower the lattice's part, above all where the spins are disordered. In our test at 300 K, MnF₂, MnO and MnTe, and NiO and Fe₂O₃ with a U, came out at 0.7 to 1.4 times their measured conductivities, but Cr₂O₃ at 3.4 times.", "The strongest bonds set the cubic forces' share, which says little of a loosely held atom.", "The carriers' medians are weighted by the heat that each mode carries, and that of the free path needn't be the product of the other two. These medians follow whichever modes still carry the heat, so more scattering can raise them.", "Branches are counted from the lowest at each wavevector.", "The phonons' mesh has 729 wavevectors, and a listed mode's share of the heat is that of all its equivalent wavevectors together. The modes nearest Γ also stand for the longer waves that the mesh misses, so their shares, and those of the lowest frequencies, depend on the mesh.", "Tunnelling between branches is in the conductivity, and is left out of the shares of the heat and of the medians.", "An element's sites are numbered in the order in which the structure lists them.", "The heat capacity and the diffusivity too are the vibrations' alone.", "Wavevectors q are in the reciprocal axes of the conventional cell.", "The remaining notes are on the crystal's structure and ground state.", "r²SCAN can choose the wrong magnetic order, or give one to a crystal that really has none."], "caution": "Some of these results are doubtful; see the notes after them.", "values": {"conductivity_W_per_m_K": 5.5, "isotopically_pure_conductivity_W_per_m_K": 5.6, "conductivity_in_100_nm_grains_W_per_m_K": 2.7, "frequency_below_which_heat_is_carried_in_100_nm_grains_cm-1": {"50%": 48, "90%": 120}, "percent_of_heat_by_the_lowest_three_branches_in_100_nm_grains": 68, "lattice_thermal_diffusivity_mm2_per_s": 3.2, "isochoric_heat_capacity_MJ_per_m3_K": 1.74, "heat_carriers": {"median_free_path_nm": 120, "median_speed_km_per_s": 2.1, "median_lifetime_ps": 42, "percent_of_heat_capacity_that_carries_half_the_heat": 0.53}, "frequency_below_which_heat_is_carried_cm-1": {"50%": 33, "90%": 97}, "percent_of_heat_by_frequency_cm-1": {"0 to 20": 21, "20 to 40": 39, "40 to 60": 21, "60 to 80": 5, "80 to 100": 5, "100 to 120": 4, "over 120": 5}, "percent_of_heat_by_branch": {"1": 27, "2": 30, "3": 27, "4": 1, "5": 0, "6": 0, "7 to 42": 14}, "modes_that_carry_the_most_heat": [{"branch": 3, "at": "q = (1/9, 1/9, 1/9)", "equivalent_wavevectors": 8, "frequency_cm-1": 27, "speed_km_per_s": 4.5, "lifetime_ps": 91, "percent_of_heat": 9.0}, {"branch": 1, "at": "q = (1/9, 1/9, 1/9)", "equivalent_wavevectors": 8, "frequency_cm-1": 12, "speed_km_per_s": 2.0, "lifetime_ps": 260, "percent_of_heat": 5.3}, {"branch": 2, "at": "q = (1/9, 1/9, 1/9)", "equivalent_wavevectors": 8, "frequency_cm-1": 12, "speed_km_per_s": 2.0, "lifetime_ps": 260, "percent_of_heat": 5.3}, {"branch": 3, "at": "q = (1/3, 1/9, 1/9)", "equivalent_wavevectors": 24, "frequency_cm-1": 48, "speed_km_per_s": 3.9, "lifetime_ps": 29, "percent_of_heat": 4.7}, {"branch": 3, "at": "q = (2/9, 0, 0)", "equivalent_wavevectors": 6, "frequency_cm-1": 28, "speed_km_per_s": 4.1, "lifetime_ps": 78, "percent_of_heat": 4.4}, {"branch": 2, "at": "q = (2/9, 0, 0)", "equivalent_wavevectors": 6, "frequency_cm-1": 17, "speed_km_per_s": 2.4, "lifetime_ps": 200, "percent_of_heat": 3.9}, {"branch": 1, "at": "q = (2/9, 0, 0)", "equivalent_wavevectors": 6, "frequency_cm-1": 17, "speed_km_per_s": 2.4, "lifetime_ps": 200, "percent_of_heat": 3.9}, {"branch": 3, "at": "q = (2/9, 2/9, 0)", "equivalent_wavevectors": 12, "frequency_cm-1": 42, "speed_km_per_s": 4.0, "lifetime_ps": 41, "percent_of_heat": 3.8}], "heat_capacity_weighted_anharmonic_linewidth_percent_of_frequency": 1.0, "cubic_forces_at_classical_thermal_displacements_percent_of_harmonic": 17, "four_phonon_percent_of_heat_carrying_phonons_scattering": 8, "tunnelling_percent_of_conductivity": 3}, "structure": {"cell": {"a": 10.78}, "sites": [["Ag", "4a", 0, 0, 0], ["In", "4c", 0.25, 0.25, 0.25], ["Cr", "16e", 0.6292, 0.6292, 0.6292], ["Se", "16e", 0.389, 0.389, 0.389], ["Se", "16e", 0.8613, 0.8613, 0.8613]], "relaxed_in": "r²SCAN", "starting_structure": "a calculated one from the Materials Project"}, "ground_state": {"method": "r²SCAN", "program": "dft", "energy_above_hull_meV_per_atom": 0, "magnetic_order": "ferromagnetic"}, "notes_on_the_results": {"notes": ["The force constants were fitted to the forces in 56 randomly displaced supercells, without the long-range forces of Born charges, which couldn't be calculated.", "The conductivity would be 9% higher without four-phonon scattering, and 1% lower in the relaxation-time approximation.", "Our own correction for the longest sound waves, which phono3py's mesh samples poorly, gives 15% of the conductivity.", "The grains' walls are taken to scatter every phonon. The conductivity in grains includes 0.14 W/(m K) of tunnelling, which was calculated again with the walls' scattering added to the modes' widths.", "Tunnelling isn't calculated again for the mean values without four-phonon scattering and with one isotope of each element, but is held at 0.17 W/(m K).", "By the fitted force constants, the lowest optical mode at Γ is 76 cm⁻¹, with 70% of its kinetic energy on Ag and 24% on Se (14% on Se2 and 11% on Se1); and the lowest mode of the waves that double the cell, at L, is 43 cm⁻¹, moving the atoms mostly across the wavevector, with 58% of its kinetic energy on Se (33% on Se2 and 25% on Se1), 19% on Cr and 17% on Ag. A mode can be low because its atoms are heavy, so these shares needn't show which atom is held most loosely.", "A separate calculation of its harmonic spectrum, by frozen waves, found no imaginary mode at its own wavevectors.", "The remaining notes are on the crystal's structure and ground state.", "The gap depends on the magnetic order: on the k-points of the final runs in r²SCAN, an order with opposed spins at +6.9 meV per Cr has a gap about 0.5 eV wider than the given order's.", "Without a U, the gap in r²SCAN of a compound with moments on an open d shell can be several times too narrow."]}, "run_times": {"this_property": ["Drawing of randomly displaced supercells: 1 s on 4 vCPUs (AMD EPYC).", "r²SCAN single point, 60 runs (spin-polarised): from 62 s (42 atoms, 24 k-points) to 2.7 min (56 atoms, 24 k-points) on 16 vCPUs (AMD EPYC), summing to 1.7 h.", "PBEsol+U single point, 13 runs (14 atoms, spin-polarised): from 5 s (16 k-points, light settings) to 54 s (3×3×3 k-mesh) on 4 vCPUs, summing to 4.9 min.", "PBEsol+U search for the lowest filling of the orbitals, 2 runs (14 atoms, 2×2×2 k-mesh, spin-polarised, light settings): 4 to 8 s each on 4 vCPUs.", "PBEsol+U relaxation, 2 runs (14 atoms, spin-polarised): 18 s (5×5×5 k-mesh, 2 steps) and 21 s (4×4×4 k-mesh, 5 steps) on 4 vCPUs (Intel Xeon 6975P-C).", "PBEsol+U single point with band energies, 3 runs (14 atoms, 7×7×7 k-mesh, spin-polarised): from 39 s (bands at 2 k-points) to 2.7 min (bands at 48 k-points) on 4 vCPUs (Intel Xeon), summing to 4.1 min.", "phono3py and FourPhonon, phonon Boltzmann transport with three-phonon scattering and randomly sampled four-phonon processes, after a fit of force constants to given forces (14 atoms, 729 three-phonon q-points): 91 s on 16 vCPUs (AMD EPYC).", "Together these used 29 vCPU-hours."]}}